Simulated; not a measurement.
{"formula": "Rh8In", "space_group": "I4/mmm", "property": "plasma frequency and Fermi velocity", "method": {"name": "r²SCAN", "program": "The DFT code and BoltzTraP2 26.3.1", "known_error": "In our tests on 28 metals, its plasma frequencies missed the measured ones by 13% in the median and were mostly too high, most of all in the magnets Fe and FeSn, at 1.7 and 2.6 times the measured."}, "notes": ["BoltzTraP2 interpolated the bands from 15378 irreducible k-points. The sums over the Fermi surface are at 300 K, without spin–orbit coupling. The plasma frequency is Drude's, unscreened. All electrons are taken to have one mean free path λ, which isn't calculated. Correlations that make electrons heavier are left out.", "These are the figures of the magnetic order that is given, and can change much with that order."], "caution": "The crystal's structure or ground state is in some doubt; see the notes after the results.", "structure": {"cell": {"a": 8.203, "c": 3.856}, "sites": [["Rh", "8h", 0.3273, 0.3273, 0], ["Rh", "8i", 0.3376, 0, 0], ["In", "2a", 0, 0, 0]], "relaxed_in": "r²SCAN", "starting_structure": "a calculated one from the Open Quantum Materials Database"}, "values": {"plasma_frequency_eV": 4.56, "rms_fermi_velocity_1e5_m_per_s": 2.84, "resistivity_times_mean_free_path_1e-16_ohm_m2": 7.64, "lowest_plasma_frequency_eV": 4.44, "highest_plasma_frequency_eV": 4.79, "resistivity_times_mean_free_path_along_best_axis_1e-16_ohm_m2": 6.78, "resistivity_times_mean_free_path_along_worst_axis_1e-16_ohm_m2": 8.16, "spin_polarisation_of_current_percent": 35}, "ground_state": {"method": "r²SCAN", "program": "dft", "energy_above_hull_meV_per_atom": 67, "magnetic_order": "ferromagnetic"}, "notes_on_the_results": {"notes": ["The plasma frequency is 4.44 eV in the ab plane and 4.79 along c, with a root mean square of 4.56.", "The resistivity times λ is 8.16 × 10⁻¹⁶ Ω m² in the ab plane and 6.78 along c, with a harmonic mean of 7.64.", "The mean plasma frequency is 3.75 eV for the majority spin and 2.60 eV for the minority spin, which add in squares. In these sums the two spins have 0.66 and 0.76 states per eV and atom, with root-mean-square velocities of 3.42 and 2.22 × 10⁵ m/s. With one relaxation time, the current's spin polarisation is 35%, in favour of the majority spin.", "The remaining notes are on the crystal's structure and ground state.", "DFT often gives a metal weak moments that the real one lacks, so this one's may not be real.", "The ground state leaves out spin–orbit coupling, which is strong on Rh, and can change or remove the moments, and with them the order and any gap."]}, "run_times": {"this_property": ["r²SCAN single point with band energies, 66 runs (9 atoms, 648 k-points, spin-polarised): from 11 s (bands at 78 k-points) to 70 s (bands at 320 k-points) on 16 vCPUs, summing to 36 min.", "BoltzTraP2, band interpolation and Boltzmann transport, 5 runs (9 atoms, 25 bands): from 7 s (78 irreducible k-points) to 56 s (2,418 irreducible k-points) on 4 vCPUs (AMD EPYC), summing to 1.9 min.", "BoltzTraP2, band interpolation and Boltzmann transport, 2 runs (9 atoms, 25 bands): 4.8 min (7,017 irreducible k-points) and 26 min (15,378 irreducible k-points) on 32 vCPUs (AMD EPYC).", "Together these used 26 vCPU-hours."]}}